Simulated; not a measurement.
{"formula": "LaMg3Bi3", "space_group": "R-3", "property": "point defect", "of": {"defect": "Mg on La's site"}, "method": {"name": "HSE06 supercell at one k-point, with the atoms held where r²SCAN+rVV10 left them after a search in PBEsol, and corrected for its size", "program": "VASP 6.6.1, with our DFT code for the band gap and the permittivities, and pydefect 0.10.1 for the correction"}, "notes": ["Charges from +1 to −1 were calculated, in a supercell of 56 atoms whose images lie 12.2 Å apart. There, at one mean-value k-point, away from Γ, VASP relaxed eight defect structures with PBEsol, and then, with r²SCAN+rVV10, the best at each charge that the defect held. A relaxation stops, often at its first step in the second functional, once it is predicted to gain under 4 meV more in the first or 8 meV in the second, and that gain is counted. One that runs out of steps may have up to 50 meV left. The size correction (after Kumagai and Oba) uses a static permittivity of 18 to 24 by axis.", "Only the nearest neighbours are listed, so longer bonds may be left out.", "A shallow level's depth isn't the hybrid's own, since the model takes its mass and permittivity from the study in r²SCAN.", "The remaining notes are on the crystal's structure and ground state.", "Without spin–orbit coupling, the gap in r²SCAN+rVV10 of a compound of Pb, Bi or Po can be far wider than the real one, as it is in PbTe and Bi₂Te₃.", "With spin–orbit coupling a gap in r²SCAN+rVV10 is usually too narrow, so it needn't be nearer the real one than the gap without."], "caution": "Some of these results are doubtful; see the notes after them.", "values": {"host_band_gap_eV": 1.04, "stable_charges": [0, -1], "transition_levels": [{"charges": "0/-1", "above_valence_band_eV": 0.01, "below_conduction_band_eV": 1.03, "kind": "shallow acceptor"}]}, "structure": {"cell": {"a": 8.25, "c": 22.95}, "sites": [["La", "6c", 0, 0, 0.1663], ["Mg", "18f", 0.0022, 0.3343, 0.6235], ["Bi", "18f", 0.0014, 0.3319, 0.42]], "relaxed_in": "r²SCAN+rVV10", "starting_structure": "a guess, made by putting other elements into another crystal's structure, and relaxing or resizing it with learned potentials"}, "ground_state": {"method": "r²SCAN+rVV10", "program": "our DFT code", "energy_above_hull_meV_per_atom": 0, "magnetic_order": "none"}, "notes_on_the_results": {"notes": ["VASP then ran HSE06 on two of the defect's structures and on the perfect cell, with the atoms held. Those are the states that were stable in r²SCAN or might become so, and the hybrid hasn't tested any other charge. The valence-band top is the perfect cell's highest level, moved by r²SCAN's step from its k-point to the true top, and the gap of 1.0 eV is HSE06's by our DFT code. These values leave out spin–orbit coupling, which narrows the ground state's gap by 0.48 eV.", "As the Fermi level rises through the gap, the defect's charge goes from 0 to −1. (0/−1) is shallow: no deeper state of its hole was found, and a hydrogen-like model with a calculated band mass of 0.35 free-electron masses binds it by roughly 0.012 eV. No positive state was found to be stable in the gap.", "Counting from the valence-band top, the study from r²SCAN+rVV10's energies, in the same gap, has (0/−1) shallow, about 0.012 eV from the valence-band top by a hydrogen-like model.", "At a charge of −1, it has 6 Bi at 3.20 to 3.25 Å and 6 Mg at 3.93 to 3.96 Å, where La had 6 Bi at 3.31 Å and 6 Mg at 3.94 to 3.97 Å.", "In HSE06 some of the charge is in a band at a charge of 0, so that state is left out.", "Much of the conduction-band bottom lies on La, whose 4f levels r²SCAN+rVV10 misplaces, so the defect's levels are less sure than usual.", "These further numbers aren't settled. A state at a charge of 0 isn't counted, since some of the charge is in a band. If it is counted, then by HSE06's own states, at 0 and −1, (0/−1) lies 0.03 eV above the valence-band top. The energy of so spread a hole depends on the cell. At its one k-point, the perfect crystal's highest filled level lies 0.16 eV below the valence-band top, and the hole gains up to 0.07 eV by exchange with itself."], "on_the_method": {"known_error": "This sort of defect wasn't checked systematically, but donors' levels deeper than 0.1 eV were 0.3 eV from measured ones on average, and anion vacancies' 0.5 eV."}}, "run_times": {"this_property": ["Our DFT code, r²SCAN single point, 2 runs (14 atoms): 7 s (25 k-points) and 18 s (98 k-points) on 4 vCPUs (AMD EPYC).", "Our DFT code, r²SCAN single point with band energies, 2 runs (14 atoms, 25 k-points): 8 s (bands at 32 k-points) and 15 s (bands at 44 k-points) on 16 vCPUs (AMD EPYC).", "Our DFT code, r²SCAN single point with band energies (14 atoms, 25 k-points, bands at 15 k-points): 11 s on 4 vCPUs (AMD EPYC).", "Our DFT code, HSE06 single point with band energies (14 atoms, 50 k-points, bands at 1 k-point): 2.5 min on 16 vCPUs (AMD EPYC).", "Our DFT code, r²SCAN single point with band energies (14 atoms, 50 k-points, bands at 4 k-points): 26 s on 4 vCPUs (Intel Xeon).", "Our DFT code, r²SCAN DFPT Γ-point phonons, permittivity and Born charges with their ground state (14 atoms, 4×4×4 k-mesh, 6×6×6 k-mesh for the density and further k-points of its own for the field's response): 3.4 min on 16 vCPUs (AMD EPYC).", "pydefect, finite-size charge corrections, 8 runs: 2 to 3 s each on 4 vCPUs, summing to 17 s.", "Its runs, timed or not, include those on the perfect crystal, and the semilocal search for the defect's structures."]}}